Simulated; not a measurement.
{"property": "formation energy and charge levels of a defect in a 2D semiconductor or insulator", "host": "monolayer SnS₂ (1T)", "formula": "SnS2", "defect": "Mg on a site of Sn", "symbol": "Mg_Sn", "series": ["Atoms on a site of Sn, in monolayer SnS₂, with what is put in changing", "Monolayers with Mg on the site of a cation, with the host changing"], "method": "Plane-wave PAW DFT in our DFT code, on a free-standing monolayer that repeats only in its plane, with no symmetry and no vibrations. r²SCAN+rVV10 made 98 rough relaxations in a cell of 36 sites at one k-point, from different sites, remade bonds, random moves and net spins, and from the lowest neutral shapes among 120 relaxations in the learned potential PET-MAD and in another. r²SCAN+rVV10 relaxed the lowest few at each charge in the main cell of 108 sites at Γ, and HSE06, which has no dispersion here, relaxed the lowest few of those, and each charge's shape at the next. r²SCAN+rVV10 also tried HSE06's lowest. rev-vdW-DF2 relaxed only r²SCAN+rVV10's lowest, or failing that HSE06's. Each of these three functionals has its own lattice, which is held. Forces were brought under 0.025 eV/Å. The charges from −2 to +2 were tried. The screened hybrid is a single point on HSE06's structure. It is r²SCAN with a share of exact exchange that follows the sheet's calculated screening, from 13% at short range to 100% at long range. Spin–orbit coupling is only in the values that name it, which are single points with any moment along the normal. Each listed charge's lowest state in the main cell was tested by our DFT code's search for lower electronic states. A charged cell is corrected to a lone defect by our own form of the dielectric-slab correction (after Komsa and others, Phys. Rev. X 4, 031044), with r²SCAN+rVV10's static polarisabilities and the far atoms' potentials.", "lab_check_and_known_error": "This kind missed its lab check for levels, sites and ionisation energies, and passed it for the type of doping. The levels were measured by tunnelling in Mo and W dichalcogenides on substrates, while these sheets are free, and are themselves uncertain by 0.1 to 0.35 eV. With spin–orbit shifts added, HSE06's one-electron levels missed 21 measured depths by 0.30 eV on average (14% of the gap, against a mark of 10%), mostly by being shallower, and ordered 87% of clearly different pairs rightly. Its charge transition levels missed 12 by 0.29 eV (15%), the screened hybrid's by 0.27 (14%), and both ordered only 55% rightly. HSE06 had the measured type of doping in 24 of 26 cases, and the site, shape or spin in 10 of 14, some of them measured on thicker crystals, and two hosts' ionisation energies missed by 3% on average. Before doubtful measurements were set aside those were 25 of 29, 10 of 15 and, for three hosts, 6%. No formation energy was checked against a measurement. In r²SCAN+rVV10, and mostly in Mo and W dichalcogenides, a cell about twice as large moved formation energies and levels by 0.02 eV on average (under 1% of the mean energy or gap), though a shallow carrier's can move by 0.2. In that functional VASP repeated 49 formation energies to 0.02 eV on average (0.7% of their mean size), and 99 levels to under 0.01 eV (0.3% of the gap). In 59 cases from across this kind, a search with three times the starts found an HSE06 state that was over 0.1 eV lower (4% of a typical gap) at 10 of 195 charges, by up to 0.85 eV, though at none in a Mo or W dichalcogenide.", "definitions": "A defect counts as named while its guests stay near their sites and no other atom leaves its own by most of a bond. Other defects of the same atoms, such as swaps, weren't searched in full. Charge transition levels are thermodynamic, between the lowest shapes and spins found at each charge, and include the weakly screened energy of charging a sheet in vacuum. Of the band gaps, only the screened hybrid's and G₀W₀'s have that energy too, so a level just beyond another method's edge (a negative depth) can be inside a free sheet's gap. The screened hybrid's depths can be a few tenths of an eV too large, as its gap is mostly wider than G₀W₀'s and lacks spin–orbit coupling. A substrate or a dielectric would narrow the gap, and make donors and acceptors shallower. A carrier spreads over the cell if its mean weight on the outer half of the atoms is over 60% of that on all. A charge that is only such a carrier isn't counted, and a method that doesn't hold a charge has no value for its levels. A defect that is positive at mid-gap acts as a donor, and one that is negative as an acceptor, while a neutral one may still be a deep trap. There two charges are given where a level lies within 0.1 eV, and a neutral defect's spread carrier counts as given up. The screening length is 2π times the in-plane polarisability. One-electron levels are Kohn–Sham eigenvalues above that method's valence band, aligned by the far atoms with no charge correction. They're among the ten bands on either side of the last filled one, less those that spread over the cell. Without spin or spin–orbit coupling each holds two electrons. HSE06's solid reservoirs have r²SCAN+rVV10's cells, which are scaled to its own minimum unless they hold layers, chains or molecules. In a limit that is rich in one of the host's elements, the monolayer sets the other's, and no further compound is considered. A method in which the monolayer is unstable against its elements has no such limits. Heights count from the bent sheet, and nearest atoms are in Å from the defect's middle, with z along the normal. Moments are Hirshfeld's. A small v is a vacancy.", "notes": ["Mg_Sn(-1) ended with another shape in rev-vdW-DF2 than it started with.", "At the charge +1 the atoms ended as another defect than HSE06's, or didn't settle, in rev-vdW-DF2, so those values are left out.", "In the screened hybrid the charge +2 isn't listed as stable, since it's the lowest only at Fermi levels where the perfect sheet itself traps carriers, or within 0.05 eV of those.", "In HSE06 the charge +2 is stable over less than 0.15 eV, which is within the method's error."], "host_values": {"lattice_constants_Å": {"HSE06": [3.66], "r²SCAN+rVV10": [3.655], "rev-vdW-DF2": [3.683]}, "bonds_in_HSE06_Å": {"Sn–S": [2.56]}, "band_gap_eV": {"HSE06": 2.52, "screened hybrid": 3.58, "r²SCAN+rVV10": 1.95, "rev-vdW-DF2": 1.48, "r²SCAN+rVV10 with spin–orbit coupling": 1.96, "G₀W₀ from r²SCAN, on HSE06's structure": 3.38}, "valence_band_from_the_vacuum_eV": {"HSE06": -7.44, "screened hybrid": -8.03, "r²SCAN+rVV10": -7.11, "rev-vdW-DF2": -6.95, "r²SCAN+rVV10 with spin–orbit coupling": -7.11}, "static_screening_length_in_r²SCAN+rVV10_Å": 46.2, "carriers_trapped_by_the_perfect_sheet": {"about": "In the same cells and methods, the sheet with no defect was searched for a pair of holes or of electrons that traps itself, from joined atoms and broken bonds, and in HSE06 for a single carrier, from a few distortions. A positive depth means that they are lower trapped than in the band, and a negative one that the state is metastable. No barrier to trapping was calculated, and none of this was checked against a measurement.", "states": [{"carriers": "two holes", "structure_in_HSE06": "Of the host's atoms, these have drawn together: S–S from 3.66 to 2.11 Å. Of the host's atoms, these have drawn apart: S–Sn from 2.56 to 3.73 Å and S–Sn from 2.56 to 3.74 Å. The sheet bends by 0.2 Å across the cell.", "transition": "(+2/0)", "above_the_valence_band_eV": {"HSE06": 0.08, "screened hybrid": 0.51, "r²SCAN+rVV10": -0.37}}]}, "formation_energy_eV_per_formula_unit": {"HSE06": -1.36, "r²SCAN+rVV10": -1.38, "rev-vdW-DF2": -1.11}}, "formation_energy_when_neutral_eV": {"from hcp Mg and α-Sn": {"HSE06": -0.18, "r²SCAN+rVV10": 0.01, "rev-vdW-DF2": -0.22}, "on the two limits": "They are lower bounds, since a guest's own compounds with the host's elements may form first, which can raise them by several eV.", "Sn-rich, with Mg from hcp Mg": {"HSE06": -0.18, "r²SCAN+rVV10": 0.01, "rev-vdW-DF2": -0.22}, "S-rich, with Mg from hcp Mg": {"HSE06": -1.54, "r²SCAN+rVV10": -1.37, "rev-vdW-DF2": -1.33}}, "charge_with_the_Fermi_level_at_mid_gap": {"HSE06": "0", "screened hybrid": "0", "r²SCAN+rVV10": "0"}, "charges_stable_within_the_gap": {"HSE06": [2, 1, 0, -2], "screened hybrid": [1, 0, -2]}, "charge_transition_levels": [{"transition": "(+2/+1)", "caution": "Some of these results are doubtful; see the notes after them.", "from_the_vacuum_eV": {"HSE06": -7.29, "screened hybrid": -7.49, "r²SCAN+rVV10": -7.49, "r²SCAN+rVV10 with spin–orbit coupling": -7.48}, "above_the_valence_band_eV": {"HSE06": 0.15, "screened hybrid": 0.53, "r²SCAN+rVV10": -0.38, "r²SCAN+rVV10 with spin–orbit coupling": -0.37}, "below_the_conduction_band_eV": {"HSE06": 2.37, "screened hybrid": 3.05, "r²SCAN+rVV10": 2.33, "r²SCAN+rVV10 with spin–orbit coupling": 2.33}, "notes_on_the_results": {"caution": ["In HSE06 and the screened hybrid the perfect sheet's own level for trapped holes is deeper than this one or within 0.2 eV of it, so in this step the defect holds them little better, if at all. At the charge +2 the same atoms were 0.3 eV lower as another defect, in HSE06, which isn't counted. At the charge +1 the same atoms were 0.2 eV lower as another defect, in r²SCAN+rVV10's rough search, which isn't counted."]}}, {"transition": "(+1/0)", "caution": "Some of these results are doubtful; see the notes after them.", "from_the_vacuum_eV": {"HSE06": -6.93, "screened hybrid": -7.01, "r²SCAN+rVV10": -6.94, "r²SCAN+rVV10 with spin–orbit coupling": -6.94}, "above_the_valence_band_eV": {"HSE06": 0.51, "screened hybrid": 1.01, "r²SCAN+rVV10": 0.17, "r²SCAN+rVV10 with spin–orbit coupling": 0.17}, "below_the_conduction_band_eV": {"HSE06": 2.01, "screened hybrid": 2.57, "r²SCAN+rVV10": 1.78, "r²SCAN+rVV10 with spin–orbit coupling": 1.78}, "notes_on_the_results": {"caution": ["At the charge +1 the same atoms were 0.2 eV lower as another defect, in r²SCAN+rVV10's rough search, which isn't counted."]}}, {"transition": "(0/-1)", "from_the_vacuum_eV": {"HSE06": -5.33, "screened hybrid": -5.55, "r²SCAN+rVV10": -5.57, "rev-vdW-DF2": -5.54, "r²SCAN+rVV10 with spin–orbit coupling": -5.57}, "above_the_valence_band_eV": {"HSE06": 2.11, "screened hybrid": 2.47, "r²SCAN+rVV10": 1.54, "rev-vdW-DF2": 1.41, "r²SCAN+rVV10 with spin–orbit coupling": 1.54}, "below_the_conduction_band_eV": {"HSE06": 0.42, "screened hybrid": 1.11, "r²SCAN+rVV10": 0.41, "rev-vdW-DF2": 0.08, "r²SCAN+rVV10 with spin–orbit coupling": 0.42}, "notes_on_the_results": {"caution": ["In HSE06 the charge -1 is never the lowest (negative U)."]}}, {"transition": "(-1/-2)", "from_the_vacuum_eV": {"HSE06": -5.88, "screened hybrid": -5.94, "r²SCAN+rVV10": -5.83, "rev-vdW-DF2": -5.71, "r²SCAN+rVV10 with spin–orbit coupling": -5.83}, "above_the_valence_band_eV": {"HSE06": 1.56, "screened hybrid": 2.09, "r²SCAN+rVV10": 1.28, "rev-vdW-DF2": 1.23, "r²SCAN+rVV10 with spin–orbit coupling": 1.28}, "below_the_conduction_band_eV": {"HSE06": 0.96, "screened hybrid": 1.49, "r²SCAN+rVV10": 0.67, "rev-vdW-DF2": 0.25, "r²SCAN+rVV10 with spin–orbit coupling": 0.68}, "notes_on_the_results": {"caution": ["In HSE06 the charge -1 is never the lowest (negative U)."]}}, {"transition": "(0/-2)", "from_the_vacuum_eV": {"HSE06": -5.61, "screened hybrid": -5.74, "r²SCAN+rVV10": -5.7, "rev-vdW-DF2": -5.63, "r²SCAN+rVV10 with spin–orbit coupling": -5.7}, "above_the_valence_band_eV": {"HSE06": 1.83, "screened hybrid": 2.28, "r²SCAN+rVV10": 1.41, "rev-vdW-DF2": 1.32, "r²SCAN+rVV10 with spin–orbit coupling": 1.41}, "below_the_conduction_band_eV": {"HSE06": 0.69, "screened hybrid": 1.3, "r²SCAN+rVV10": 0.54, "rev-vdW-DF2": 0.17, "r²SCAN+rVV10 with spin–orbit coupling": 0.55}}], "agreement_of_the_methods": "HSE06, r²SCAN+rVV10 and rev-vdW-DF2 disagree on the sign of the formation energy from the elements, and span 0.23 eV, or 105% of the largest. HSE06, screened hybrid and r²SCAN+rVV10 agree on its charge at mid-gap. From the vacuum, the 3 functionals' (+2/+1) levels span 0.20 eV, or 8% of HSE06's gap. From the vacuum, the 3 functionals' (+1/0) levels span 0.08 eV, or 3% of HSE06's gap. From the vacuum, the 4 functionals' (0/-1) levels span 0.24 eV, or 10% of HSE06's gap. From the vacuum, the 4 functionals' (-1/-2) levels span 0.23 eV, or 9% of HSE06's gap. From the vacuum, the 4 functionals' (0/-2) levels span 0.13 eV, or 5% of HSE06's gap.", "states": [{"charge": 2, "method": "HSE06", "net_spin_μB": 0, "structure": "One Mg lies 0.23 Å sideways from a site of Sn, with 6 S at 2.44 (×2), 2.47 (×2) and 2.69 (×2) Å. Of the host's atoms, these have drawn together: S–S from 3.66 to 2.08 Å (×2). Of the host's atoms, these have drawn apart: S–Sn from 2.56 to 3.73 Å (×2) and S–Sn from 2.56 to 3.80 Å (×2). The sheet bends by 0.2 Å across the cell.", "Bader_charges_e": ["Mg +1.68"], "one_electron_levels_in_the_gap_eV": {"HSE06": ["0.04: filled, 93% on S, 5% on Sn"], "r²SCAN+rVV10 with spin–orbit coupling": ["0.04 (×2): filled", "0.10 (×2): filled"]}, "charge_correction_eV": 2.37, "nearest_atoms": ["Mg 0.00 0.00 0.00", "S 1.73 -0.07 -1.72", "S -0.81 -1.53 1.72", "S 0.12 2.00 1.43", "S -1.79 0.90 -1.44", "S 1.27 -1.58 1.77", "S 0.73 -1.90 -1.77", "Sn -1.73 3.00 0.00", "Sn 1.87 3.20 0.19", "Sn -3.71 -0.01 -0.20", "Sn 1.97 -3.42 0.00", "Sn 3.96 -0.29 -0.48", "Sn -1.73 -3.58 0.48"], "next_states_found": [{"higher_by_eV": {"HSE06": 0.06}, "net_spin_μB": 0, "structure": "One S lies 1.14 Å along the normal and 1.13 Å sideways from a site of Sn, with 2 S at 2.04 and 2.11 Å and 1 Mg at 2.54 Å. From it, that site's other neighbours are 3 S at 3.42, 4.18 and 4.23 Å. One Mg lies 0.56 Å along the normal and 0.68 Å sideways from a site of Sn, with 5 S at 2.37 (×2), 2.44, 2.54 and 2.58 Å and 2 Sn at 3.21 and 3.23 Å. A site of S is empty, and around it Sn–Sn is 4.23 Å, against 3.66 Å in the perfect sheet. Those two sites are 2.56 Å apart. The sheet bends by 0.3 Å across the cell."}]}, {"charge": 1, "method": "HSE06", "net_spin_μB": 1, "structure": "One S lies 0.55 Å outwards and 0.91 Å sideways from a site of S, with 1 S at 1.97 Å, 1 Sn at 2.86 Å and 1 Mg at 2.91 Å. From it, that site's other neighbours are 1 Sn at 3.98 Å. One S lies 0.54 Å outwards and 0.87 Å sideways from a site of S, with 1 S at 1.97 Å, 1 Sn at 2.83 Å and 1 Mg at 2.93 Å. From it, that site's other neighbours are 1 Sn at 3.95 Å. One Mg lies 0.29 Å along the normal and 0.13 Å sideways from a site of Sn, with 6 S at 2.46 (×2), 2.53, 2.55, 2.91 and 2.93 Å. The sheet bends by 0.2 Å across the cell.", "largest_moments_μB": ["S 0.44", "S 0.44"], "Bader_charges_e": ["S -0.26", "S -0.26", "Mg +1.67"], "one_electron_levels_in_the_gap_eV": {"HSE06": ["0.08: down, filled, 93% on S, 7% on Sn", "1.46: down, empty, 93% on S"], "r²SCAN+rVV10 with spin–orbit coupling": ["0.06: filled", "0.68: empty"]}, "charge_correction_eV": 0.61, "nearest_atoms": ["S 0.98 -0.49 1.92", "S -0.99 -0.49 1.92", "Mg 0.01 0.98 -0.40", "S 0.01 2.93 1.24", "S 1.94 1.90 -1.62", "S -1.92 1.90 -1.62", "S 0.01 -1.34 -1.41", "Sn -1.72 -2.44 0.00", "Sn 1.75 -2.45 -0.01", "Sn -3.83 1.00 -0.39", "Sn 3.86 1.00 -0.39", "S 0.02 -3.61 1.47", "S -3.54 -1.27 -1.40", "S 3.57 -1.27 -1.40", "Sn -1.79 4.00 -0.14", "Sn 1.81 4.00 -0.14", "S -5.37 -0.13 1.34", "S 5.40 -0.13 1.34", "S 3.60 -3.34 1.46", "S -3.58 -3.34 1.47", "S 3.67 2.88 1.29", "S -3.64 2.88 1.29"], "next_states_found": [{"higher_by_eV": {"HSE06": 1.18}, "net_spin_μB": 1, "structure": "One S lies 0.46 Å outwards and 0.98 Å sideways from a site of S, with 1 S at 2.06 Å, 1 Mg at 2.55 Å and 1 Sn at 2.86 Å. From it, that site's other neighbours are 1 Sn at 4.05 Å. One S lies 0.45 Å outwards and 0.98 Å sideways from a site of S, with 1 S at 2.06 Å, 1 Mg at 2.55 Å and 1 Sn at 2.86 Å. From it, that site's other neighbours are 1 Sn at 4.05 Å. One Mg lies 0.18 Å sideways from a site of Sn, with 6 S at 2.50 (×4) and 2.55 (×2) Å. Of the host's atoms, these have drawn apart: S–Sn from 2.56 to 3.54 Å (×2). The sheet bends by 0.3 Å across the cell."}]}, {"charge": 0, "method": "HSE06", "net_spin_μB": 0, "structure": "One Mg lies 0.18 Å along the normal from a site of Sn, with 6 S at 2.53 (×2), 2.60 (×3) and 2.62 Å. Of the host's atoms, these have drawn together: S–S from 3.66 to 2.09 Å. Of the host's atoms, these have drawn apart: S–Sn from 2.56 to 3.72 Å (×2). The sheet bends by 0.1 Å across the cell.", "Bader_charges_e": ["Mg +1.68"], "one_electron_levels_in_the_gap_eV": {"HSE06": ["0.22: filled, 92% on S, 8% on Sn", "0.37: filled, 92% on S"], "r²SCAN+rVV10 with spin–orbit coupling": ["0.14 (×2): filled", "0.21 (×2): filled", "0.45 (×2): filled"]}, "nearest_atoms": ["Mg 0.00 0.00 -0.29", "S 1.05 -1.33 1.68", "S -1.04 -1.33 1.68", "S 0.00 2.10 1.27", "S -1.89 1.03 -1.61", "S 1.89 1.03 -1.61", "S 0.00 -2.31 -1.51", "Sn -1.78 3.10 -0.14", "Sn 1.78 3.10 -0.14", "Sn 1.69 -3.26 0.04", "Sn -1.69 -3.26 0.05", "Sn -3.79 0.11 -0.37", "Sn 3.79 0.11 -0.37"], "next_states_found": [{"higher_by_eV": {"HSE06": 0.12}, "net_spin_μB": 0, "structure": "One S lies 0.60 Å beyond the sheet's outer plane of atoms, with 1 S at 2.03 Å and 1 Sn at 2.46 Å. One Mg lies 0.12 Å along the normal and 0.29 Å sideways from a site of Sn, with 5 S at 2.46, 2.54 (×2) and 2.56 (×2) Å. A site of S is empty, and around it Sn–Sn is 4.02 Å, against 3.66 Å in the perfect sheet. Those two sites are 2.56 Å apart. Of the host's atoms, these have drawn apart: S–Sn from 2.56 to 3.31 Å."}, {"higher_by_eV": {"HSE06": 1.34}, "net_spin_μB": 2, "structure": "One Mg lies 0.34 Å along the normal and 0.33 Å sideways from a site of Sn, with 5 S at 2.46 (×2), 2.49, 2.52 and 2.65 Å and 1 Sn at 3.36 Å. From it, that site's other neighbours are 1 S at 3.16 Å. Around a taken site of Sn, S–S has closed from 3.59 to 3.07 Å. The sheet bends by 0.1 Å across the cell."}]}, {"charge": -1, "method": "HSE06", "net_spin_μB": 1, "structure": "One Mg lies 0.22 Å sideways from a site of Sn, with 6 S at 2.51 (×2), 2.61 (×2) and 2.63 (×2) Å.", "largest_moments_μB": ["S 0.46", "S 0.45"], "Bader_charges_e": ["Mg +1.68"], "one_electron_levels_in_the_gap_eV": {"HSE06": ["0.07: up, filled, 92% on S, 7% on Sn", "0.13: up, filled, 92% on S, 7% on Sn", "0.16: up, filled, 92% on S, 6% on Sn", "0.07: down, filled, 92% on S, 7% on Sn", "0.14: down, filled, 92% on S, 7% on Sn", "0.20: down, filled, 92% on S, 5% on Sn", "1.37: down, empty, 94% on S"], "r²SCAN+rVV10 with spin–orbit coupling": ["0.01 (×2): filled", "0.08 (×2): filled", "0.15 (×3): filled", "0.17: filled", "0.21: filled", "0.25: filled", "0.56: empty"]}, "charge_correction_eV": 0.6, "nearest_atoms": ["Mg 0.00 0.00 0.00", "S -0.20 -2.27 -1.26", "S -1.87 -1.31 1.26", "S -0.11 2.04 1.46", "S 1.82 0.92 -1.46", "S -1.94 0.92 -1.53", "S 1.77 -1.22 1.53", "Sn 1.70 2.95 0.00", "Sn -1.90 2.94 -0.04", "Sn 3.50 -0.17 0.04", "Sn -3.70 -0.18 -0.18", "Sn 1.69 -3.29 0.18", "Sn -2.01 -3.49 0.00"], "next_states_found": [{"higher_by_eV": {"HSE06": 0.1}, "net_spin_μB": 1, "structure": "One Mg lies 0.22 Å along the normal and 0.17 Å sideways from a site of Sn, with 5 S at 2.49, 2.56 (×2) and 2.60 (×2) Å. From it, that site's other neighbours are 1 S at 3.08 Å."}]}, {"charge": -2, "method": "HSE06", "net_spin_μB": 0, "structure": "One Mg lies on a site of Sn, with 6 S at 2.62 Å.", "Bader_charges_e": ["Mg +1.69"], "one_electron_levels_in_the_gap_eV": {"HSE06": ["0.05 (×2): filled, 92% on S, 7% on Sn", "0.11: filled, 93% on S", "0.14: filled, 92% on S, 8% on Sn", "0.20 (×2): filled, 91% on S, 8% on Sn", "0.30 (×2): filled, 92% on S, 5% on Sn"], "r²SCAN+rVV10 with spin–orbit coupling": ["0.09 (×4): filled", "0.14 (×2): filled", "0.19 (×2): filled", "0.23 (×4): filled", "0.38 (×4): filled"]}, "charge_correction_eV": 2.44, "nearest_atoms": ["Mg 0.00 0.00 0.00", "S -1.88 -1.08 1.47", "S 0.00 -2.17 -1.46", "S 0.00 2.17 1.47", "S 1.88 1.08 -1.46", "S -1.88 1.09 -1.47", "S 1.88 -1.08 1.48", "Sn -1.79 -3.10 0.00", "Sn -1.79 3.10 -0.01", "Sn 3.58 0.00 0.01", "Sn 1.79 -3.10 0.01", "Sn 1.79 3.10 0.00", "Sn -3.58 0.00 -0.01"]}], "lowest_neutral_shapes_of_the_search": [{"method": "r²SCAN+rVV10, roughly, in the small cell", "above_the_lowest_eV": 0.0, "net_spin_μB": 0, "structure": "One Mg lies 0.18 Å along the normal and 0.05 Å sideways from a site of Sn, with 6 S at 2.52 (×2) and 2.60 (×4) Å. Of the host's atoms, these have drawn together: S–S from 3.66 to 2.10 Å. Of the host's atoms, these have drawn apart: S–Sn from 2.57 to 3.70 Å and S–Sn from 2.57 to 3.71 Å."}, {"method": "r²SCAN+rVV10, roughly, in the small cell", "above_the_lowest_eV": 0.15, "net_spin_μB": 0, "structure": "One Mg lies 0.15 Å along the normal and 0.25 Å sideways from a site of Sn, with 5 S at 2.48, 2.51, 2.53, 2.58 and 2.60 Å. From it, that site's other neighbours are 1 S at 3.69 Å. Of the host's atoms, these have drawn together: S–S from 3.66 to 2.12 Å. Of the host's atoms, these have drawn apart: S–Sn from 2.57 to 3.62 Å."}, {"method": "r²SCAN+rVV10, roughly, in the small cell", "above_the_lowest_eV": 0.23, "net_spin_μB": 0, "structure": "One S lies 0.55 Å beyond the sheet's outer plane of atoms, with 1 S at 2.05 Å and 1 Sn at 2.48 Å. One Mg lies 0.12 Å along the normal and 0.26 Å sideways from a site of Sn, with 5 S at 2.46, 2.53, 2.55 (×2) and 2.57 Å. A site of S is empty, and around it Sn–Sn is 3.94 Å, against 3.66 Å in the perfect sheet. Those two sites are 2.57 Å apart. Of the host's atoms, these have drawn apart: S–Sn from 2.57 to 3.24 Å."}, {"method": "r²SCAN+rVV10, roughly, in the small cell", "above_the_lowest_eV": 1.17, "net_spin_μB": 0, "structure": "One Mg lies on a site of Sn, with 6 S at 2.59 (×2) and 2.63 (×4) Å."}], "run_times": ["r²SCAN+rVV10 single point in our DFT code (36 atoms): 12 s on 4 vCPUs (AMD EPYC).", "r²SCAN+rVV10 rough relaxations of the search, up to eight in turn, in our DFT code, 18 runs (36 atoms): 24 to 897 s each on 4 vCPUs (AMD EPYC, Intel Xeon).", "relaxations with a learned potential, and not DFT (36 atoms): 11 s on one shared H100.", "relaxations with the learned potential PET-MAD, and not DFT (36 atoms): 87 s on 16 vCPUs (AMD EPYC).", "r²SCAN+rVV10 single point in our DFT code, 7 runs (108 atoms): 23 to 166 s each on 16 vCPUs (AMD EPYC, Intel Xeon).", "r²SCAN+rVV10 relaxation in our DFT code, 15 runs (108 atoms): 80 to 396 s each on 16 vCPUs (AMD EPYC, Intel Xeon).", "HSE06 single point in our DFT code (108 atoms): 14 s on one H100.", "HSE06 relaxation in our DFT code, 2 runs (108 atoms): 169 to 797 s each on 16 vCPUs (AMD EPYC, Intel Xeon).", "HSE06 relaxation in our DFT code, 17 runs (108 atoms): 11 to 29 s each on one H200.", "HSE06 search for a lower electronic state in our DFT code (108 atoms): 1,112 s on 16 vCPUs (AMD EPYC).", "HSE06 search for a lower electronic state in our DFT code, 5 runs (108 atoms): 25 to 27 s each on one H200.", "r²SCAN+rVV10 search for a lower electronic state in our DFT code, 7 runs (108 atoms): 79 to 359 s each on 16 vCPUs (AMD EPYC, AMD EPYC 9755, Intel Xeon).", "screened hybrid single point in our DFT code (108 atoms): 26 s on one H200.", "screened hybrid single point with a search for a lower electronic state in our DFT code (108 atoms): 1,676 s on 16 vCPUs (AMD EPYC).", "rev-vdW-DF2 single point in our DFT code (108 atoms): 23 s on 16 vCPUs (AMD EPYC).", "rev-vdW-DF2 relaxation with a search for a lower electronic state in our DFT code, 5 runs (108 atoms): 48 to 393 s each on 16 vCPUs (AMD EPYC, Intel Xeon).", "r²SCAN+rVV10 spin–orbit single point in our DFT code (108 atoms): 13 s on one H200.", "r²SCAN+rVV10 spin–orbit single point with a search for a lower electronic state in our DFT code (108 atoms): 67 s on 32 vCPUs (AMD EPYC).", "screened hybrid single point with a search for a lower electronic state in our DFT code, 4 runs (108 atoms): 30 to 77 s each on one H200.", "r²SCAN+rVV10 spin–orbit single point with a search for a lower electronic state in our DFT code, 4 runs (108 atoms): 10 to 23 s each on one H200."]}